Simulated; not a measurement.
{"formula": "Pt2AuIn2", "space_group": "P4/mbm", "property": "optical response and colour of a metal", "method": {"name": "r²SCAN", "program": "dft", "known_error": "In our tests on 21 metals, its reflectance near 633 nm missed the measured one by 4 percentage points in the median, but by 19 to 28 in copper, TiN and AuAl₂, and in an earlier test by 38 in VN."}, "notes": ["The spectrum is that of independent particles, without local fields or spin–orbit coupling. The free electrons' damping isn't calculated, but taken as 0.1 eV. The transitions between bands are smeared by 0.1 eV, and their lifetimes, which would smooth peaks and dips, are left out.", "A reflectance is a flat surface's at normal incidence, and the colour is that of its mirror reflection in daylight. They and ε are means over polarisations. The film is free-standing and has that mean ε, and the sunlight is AM1.5G. The sphere is far smaller than the wavelength, and a value for a range is a mean over photon energy.", "r²SCAN puts the filled d bands of Au too high, so any transitions from them begin too low, in a true metal by some tenths of an eV.", "The lowest plasmon is taken as the first energy at which ε₁ rises through zero with an ε₂ under 2, or under 5 if that zero is sharp. The strongest peak of energy loss can lie far higher. Over 8 eV ε₁ often grazes zero, so the plasmon can be many eV wide, and another zero could have counted. Its energy hasn't been tested against measurement."], "structure": {"cell": {"a": 7.34, "c": 3.444}, "sites": [["Pt", "4g", 0.1404, 0.6404, 0], ["Au", "2a", 0, 0, 0], ["In", "4h", 0.34, 0.84, 0.5]], "relaxed_in": "r²SCAN", "starting_structure": "a calculated one from the Alexandria database"}, "values": {"unscreened_plasma_energy_of_free_electrons_eV": 6.17, "least_unscreened_plasma_energy_over_polarisations_eV": 5.88, "polarisation_of_plasmon_and_onset": "along c", "lowest_plasmon_eV": 10.8, "interband_onset_eV": null, "reflectance_percent": {"450 nm": 54, "550 nm": 62, "633 nm": 61, "650 nm": 62}, "permittivity_at_633_nm": {"ε1": -6.8, "ε2": 14}, "interband_ε2": {"0.5 eV": 71, "0.75 eV": 28, "1 eV": 27, "1.25 eV": 23, "1.5 eV": 21, "2 eV": 14, "3 eV": 9.3, "5 eV": 7.2}, "plasmonic_quality_−ε1/ε2_at_633_nm": 0.47, "colour_CIELAB": {"L*": 83, "a*": -3, "b*": 6, "C*": 7}, "sunlight_absorbed_by_an_opaque_piece_percent": 32, "daylight_through_a_10_nm_film_percent": 28, "width_of_hyperbolic_range_eV": 0.0, "absorption_of_a_small_sphere_in_water_um2_per_um3": {"400 to 700 nm": 22, "700 to 1350 nm": 5.0}, "mean_interband_ε2_from_800_to_2500_nm": 29}, "ground_state": {"method": "r²SCAN", "program": "dft", "energy_above_hull_meV_per_atom": 69, "magnetic_order": "none"}, "notes_on_the_results": {"notes": ["The free electrons' plasma energy is 6.17 eV (5.9 across c and 6.7 along c). The plasmon is given for light polarised along c, where the crystal conducts best. That polarisation's ε₁ first rises through zero at 3.73 eV, but with an ε₂ of 5.8 that is too damped to count as a plasmon. The lowest zero that is sharp, or has little loss, is the plasmon at 10.80 eV.", "For light polarised along c, the ε₂ of the transitions between bands is already over 1 at 0.3 eV, the lowest energy that is looked at, so no onset is given. A clear window, in which it stays under 1 just above the plasmon, is looked for only where the plasmon lies under 5 eV.", "At 633 nm, by axis, ε is −1.5 + 16i across c and −17 + 11i along c. Depending on the polarisation, it reflects 52% across c and 79% along c, a contrast of 27 points.", "The absorption of a small sphere of it in water has no strong, clear peak between 0.5 and 5 eV, but rises to 56 μm² per μm³ by 5 eV. The sphere's plasmon needs ε₁ near −3.5 and a small ε₂.", "From 3.73 eV to 4.80 eV, ε₁ is negative for one polarisation and positive for another, and that is the widest of several such stretches. But to count as hyperbolic it has to be larger in size than ε₂ in both, and no such range is 0.05 eV wide. Within that stretch it comes nearest at 4.22 eV, where ε is −0.90 + 7.2i across c and 0.79 + 6.4i along c."]}, "run_times": {"this_property": ["r²SCAN single point with independent-particle optics (10 atoms, 350 k-points, 175-point k-mesh for the optics, 157 bands, k·p interpolation between the k-points): 96 s on 4 vCPUs (AMD EPYC)."]}}